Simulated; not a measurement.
{"formula": "LaMg", "space_group": "Pm-3m", "property": "relaxed structure and ground state", "method": {"name": "PBEsol", "program": "dft", "in_general": "The crystal is relaxed with density functional theory in a plane-wave PAW code, using PBEsol, a GGA functional, with spin. DFT starts from a learned potential's guess (PET-MAD or PET-OMat) where that lies near the starting structure, and from the starting structure too where the guess goes far. A few collinear magnetic orders are tried wherever a moment survives, and the relaxation keeps the starting symmetry unless such an order lowers it. All this is at 0 K, for perfectly ordered crystals, without zero-point energy, spin–orbit coupling, a Hubbard U or long-range dispersion forces."}, "structure": {"cell": {"a": 3.91}, "sites": [["La", "1a", 0, 0, 0], ["Mg", "1b", 0.5, 0.5, 0.5]], "relaxed_in": "PBEsol", "starting_structure": "a measured one from the Crystallography Open Database", "before_relaxation": {"space_group": "Pm-3m", "cell": {"a": 3.97}, "sites": [["La", "1a", 0, 0, 0], ["Mg", "1b", 0.5, 0.5, 0.5]]}}, "values": {"volume_Å3_per_atom": 29.88, "density_g_per_cm3": 4.53, "formation_energy_eV_per_atom": -0.092, "band_gap_eV": 0.0, "magnetic_order": "none"}, "measured": ["Measured at an unlisted temperature: a = 3.970 Å (Iandelli and Palenzona, Journal of the Less-Common Metals 9, 1, 1965; COD 1523871). The relaxed volume is 4.5% smaller."], "notes_on_the_results": {"notes": ["Relaxed LaMg: space group Pm-3m, 2 atoms in the primitive cell, 29.88 Å³ per atom, 4.53 g/cm³", "Neighbours: La has 8 Mg at 3.39 Å and 6 La at 3.91 Å. Mg has 8 La at 3.39 Å [cube]. The shortest Mg–Mg distance is 3.91 Å.", "Formation energy: −0.092 eV per atom, from double hcp La (space group P6_3/mmc) and hcp Mg (space group P6_3/mmc).", "Magnetism: no moments. No lower state came from starting with parallel or opposed spins.", "Band gap (PBEsol): none, so it is a metal. The density of states at the Fermi level, averaged over about 0.1 eV, is 1.04 per eV per atom."]}, "run_times": {"this_calculation": ["PBEsol single point, 9 runs: from 3 s (2 atoms, 11×11×11 k-mesh, spin-polarised, light settings) to 6 s (4 atoms, 512 k-points, spin-polarised, light settings) on 4 vCPUs, summing to 37 s.", "PBEsol relaxation, 2 runs (2 atoms): 4 s (3,456 k-points, 2 steps) and 6 s (1,458 k-points, 4 steps) on 4 vCPUs.", "PBEsol single point with band energies (2 atoms, 686 k-points, bands at 140 k-points): 3 s on 4 vCPUs (Intel Xeon).", "Together these used 3.3 vCPU-minutes."]}}